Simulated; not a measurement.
{"formula": "MgGeAs2", "space_group": "I-42d", "property": "point defect", "of": {"defect": "Al on Ge's site"}, "method": {"name": "r²SCAN supercell at one k-point, searched from several starting structures in PBEsol, corrected for its size, and set against HSE06's band edges, with the energies of the states that are stable or nearly so from a larger supercell of 96 atoms", "program": "VASP 6.6.1, with our DFT code for the band edges and the permittivity, and pydefect 0.10.1 for the correction", "known_error": "Twenty-four acceptors' levels were 0.26 eV from measured ones on average, and mostly too deep; formation energies were 0.5 eV off for Schottky and Frenkel pairs, nearly all in halides, and a like calculation of neutral oxygen vacancies was 0.8 eV off; those tests had no larger supercell, with which 21 acceptors' error fell from 0.22 to 0.16 eV."}, "notes": ["Charges from +1 to −1 were calculated, in a supercell of 48 atoms whose images lie 10.9 Å apart. There, at one mean-value k-point, away from Γ, VASP relaxed eight defect structures with PBEsol, and then, with r²SCAN, the best at each charge that the defect held. A relaxation stops, often at its first step in the second functional, once it is predicted to gain under 4 meV more in the first or 8 meV in the second, and that gain is counted. One that runs out of steps may have up to 50 meV left. The size correction (after Kumagai and Oba) uses a static permittivity of 11.9 to 12.5 by axis.", "Only the nearest neighbours are listed, so longer bonds may be left out.", "The remaining notes are on the crystal's structure and ground state.", "The gap in r²SCAN is typically 20 to 30% too narrow, by our tests."], "values": {"host_band_gap_eV": 1.51, "stable_charges": [0, -1], "transition_levels": [{"charges": "0/-1", "above_valence_band_eV": 0.03, "below_conduction_band_eV": 1.48, "kind": "shallow acceptor"}], "formation_energy_with_fermi_level_at_valence_band_top_eV": {"+1": 1.47, "0": 1.01, "-1": 1.04}, "formation_energy_with_fermi_level_in_mid_gap_eV": 0.28, "growth_for_these_energies": {"favours_the_defect": "most", "chemical_potentials_from_elements_at_0_K_eV": {"Al": -1.18, "Ge": -0.05}, "in_equilibrium_with": ["the phases into which the crystal would decompose, in its place", "solid GeAs₂ from the Materials Project", "solid Mg₃As₂ from the Materials Project", "solid AlAs from the Materials Project"]}}, "structure": {"cell": {"a": 5.962, "c": 11.097}, "sites": [["Mg", "4a", 0, 0, 0], ["Ge", "4b", 0, 0, 0.5], ["As", "8d", 0.2752, 0.25, 0.125]], "relaxed_in": "r²SCAN", "starting_structure": "a calculated one from the Materials Project"}, "ground_state": {"method": "r²SCAN", "program": "our DFT code", "energy_above_hull_meV_per_atom": 8, "magnetic_order": "none"}, "notes_on_the_results": {"notes": ["Aligned by the mean electrostatic potential, HSE06's valence-band top lies 0.18 eV below r²SCAN's, and its conduction-band bottom 0.11 eV above r²SCAN's, whose gap is 1.21 eV with the supercell's settings. Unless it is said below, a deep level stays put while those edges move, so its depth changes by that edge's shift.", "With r²SCAN, VASP also relaxed the states that are stable or nearly so in a larger supercell, of 96 atoms whose images lie 13.8 Å apart, and corrected them likewise. That changed their energies by −0.03 eV at 0 and −0.01 eV at −1. The results include those changes, while the structures and any other state's energy are the first cell's. Counting from the valence-band top, the first cell alone gave (0/−1) shallow, about 0.03 eV from the valence-band top by a hydrogen-like model.", "The level (0/−1) is shallow: no deeper state of its hole was found by a search that began in PBEsol, and a hydrogen-like model with a calculated band mass of 0.32 free-electron masses binds it by roughly 0.03 eV. No positive state was found to be stable in the gap (though the crossing (+1/−1) lies only 0.22 eV inside the valence band).", "At a charge of −1, it has 4 As at 2.44 Å, where Ge had 4 As at 2.44 Å.", "At a charge of +1 it or the atoms near it can rearrange, but the best such structure that was found misses being stable by 0.47 eV where it comes nearest: it has 4 As at 2.37 to 2.50 Å, where Ge had 4 As at 2.44 Å, and lies 0.4 Å off the site, and 2 As atoms have moved 0.7 to 0.8 Å off their sites.", "These energies put the crystal 8 meV per atom above its competing phases of other formulas, which is within the functional's error, so it is taken as level with them, which narrows the chemical potentials' range or fixes them.", "With the Fermi level less than 0.47 eV below the conduction-band bottom its energy is below zero, so it would form until it had pushed the Fermi level back."]}, "run_times": {"this_property": ["Our DFT code, r²SCAN single point (8 atoms, 75 k-points): 8 s on 4 vCPUs (AMD EPYC).", "Our DFT code, HSE06 single point with band energies (8 atoms, 75 k-points, bands at 5 k-points): 66 s on 16 vCPUs (AMD EPYC).", "Our DFT code, r²SCAN single point with band energies (8 atoms, 5×5×5 k-mesh, bands at 4 k-points): 11 s on 4 vCPUs (AMD EPYC).", "Our DFT code, r²SCAN DFPT Γ-point phonons, permittivity and Born charges with their ground state (8 atoms, 147 k-points, 8×8×8 k-mesh for the density and further k-points of its own for the field's response): 7.6 min on 4 vCPUs (Intel Xeon Platinum 8259CL).", "pydefect, finite-size charge corrections, 8 runs: 2 to 3 s each on 4 vCPUs (Intel Xeon), summing to 20 s.", "Its runs, timed or not, include those on the perfect crystal, and any on an element, but not those behind its hull of competing phases."]}}